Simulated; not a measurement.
{"formula": "FeSi2O6", "space_group": "C2/c", "property": "relaxed structure and formation energy", "method": {"name": "r²SCAN+U+rVV10 (U = 2.5 eV on Fe)", "program": "dft", "known_error": "On oxides and halides with a U in our tests, it missed measured formation enthalpies by 0.03 eV per atom and volumes by 2% on average. Its competing phases and elements may have used any of our builds. Put on one zero, their energies agreed within 0.13 meV per atom in nine of ten, but about one magnetic run in fifty ended in another state."}, "notes": ["A learned potential took the relaxation's first steps, and DFT finished it. No distortion of lower symmetry was looked for, except any that an order of spins or orbitals brings, so the crystal may be unstable against one.", "The hull is built from a list of measured and predicted phases of these elements, in the same method. Most of those were relaxed by a learned potential and then loosely by DFT, which in a few left the potential's cell as it was.", "The energies of the metals with a U, and of O₂, F₂ and Cl₂, each have a shift that is fitted to measured formation enthalpies.", "A label such as Si1 counts that element's sites, in the structure's order.", "The formation energy is relative to Fe's fitted energy, diamond Si and O₂'s fitted energy.", "The relaxed crystal is itself among the listed phases, one from the Materials Project.", "In our tests on oxides, the gap in r²SCAN with a U missed measured ones by 0.5 eV on average, and was about as often too wide as too narrow.", "r²SCAN+U+rVV10 can choose the wrong magnetic order, or give one to a crystal that really has none."], "caution": "Some of these results are doubtful; see the notes after them.", "structure": {"cell": {"a": 5.144, "b": 9.06, "c": 18.385, "beta": 94.75}, "sites": [["Fe", "8f", 0.2329, 0.0783, 0.0001], ["Si", "8f", 0.1126, 0.4152, 0.6486], ["Si", "8f", 0.1275, 0.259, 0.148], ["O", "8f", 0.0586, 0.4319, 0.5596], ["O", "8f", 0.0688, 0.0508, 0.5563], ["O", "8f", 0.1474, 0.352, 0.8192], ["O", "8f", 0.15, 0.197, 0.3316], ["O", "8f", 0.1426, 0.2649, 0.0592], ["O", "8f", 0.1765, 0.4223, 0.1814]], "relaxed_in": "r²SCAN+U+rVV10 (U = 2.5 eV on Fe)", "before_relaxation": {"source": "a calculated one from the Alexandria database", "space_group": "C2/c", "cell": {"a": 5.259, "b": 9.241, "c": 19.906, "beta": 94.11}, "sites": [["Fe", "8f", 0.2452, 0.0825, 0], ["Si", "8f", 0.1153, 0.4228, 0.6406], ["Si", "8f", 0.1314, 0.2507, 0.1404], ["O", "8f", 0.0616, 0.4388, 0.5578], ["O", "8f", 0.0683, 0.0534, 0.5496], ["O", "8f", 0.1295, 0.3464, 0.8283], ["O", "8f", 0.133, 0.1751, 0.3407], ["O", "8f", 0.1494, 0.2582, 0.0576], ["O", "8f", 0.1521, 0.414, 0.1713]]}}, "values": {"formation_energy_eV_per_atom": -2.442, "energy_above_hull_meV_per_atom": 95, "band_gap_eV": 1.57, "gap_is_direct": false, "least_direct_gap_eV": 1.65, "density_g_per_cm3": 3.24, "volume_Å3_per_atom": 11.86, "magnetic_order": "antiferromagnetic", "kind_of_order_is_decided_in_this_method": true, "net_moment_μB_per_formula_unit": 0.0, "dimensions_of_bonding": 2, "is_polar": false, "nearest_neighbours_Å": {"Si–O": 1.61, "Fe–O": 1.81}, "neighbours": {"Fe": "6 O (2 at 1.81, 2 at 1.93 and 2 at 2.08 Å) [FeO₆ octahedron, uneven bonds, angles 78 to 101°]", "Si1 and Si2": "4 O at 1.61 to 1.64 Å [SiO₄ tetrahedron]", "O1 and O5": "1 Si at 1.64 Å and 2 Fe at 1.93 to 2.08 Å", "O2": "2 Fe at 1.81 Å (100° apart)", "O3, O4 and O6": "2 Si at 1.61 to 1.62 Å (132 to 147° apart)"}, "shortest_distances_of_other_pairs_Å": {"Fe–Fe": 2.78, "Si–Si": 2.95, "Fe–Si": 3.22}, "lowest_mixture_of_other_formulas": [{"formula": "SiO2", "space_group": "P3_221", "share_of_atoms": 0.667, "formation_energy_eV_per_atom": -3.09, "structure_is_from": "the Materials Project"}, {"formula": "Fe2O3", "space_group": "R-3c", "share_of_atoms": 0.278, "formation_energy_eV_per_atom": -1.715, "structure_is_from": "the Materials Project"}, {"formula": "O2", "share_of_atoms": 0.056}], "energy_above_that_mixture_meV_per_atom": 95}, "notes_on_the_results": {"notes": ["Through its 6 O, Fe shares edges with 3 Fe, and corners with 4 Si. Through its 4 O, each Si shares corners with 2 Fe and 3 Si (Si–O–Si 132 to 147°).", "The strongest bonds, judged by their lengths, form layers, and the shortest contact between those is O–O at 2.85 Å.", "Another structure of this formula, one from the Materials Project in space group C2/c too but with its atoms arranged differently, lies 55 meV per atom above the crystal.", "In rougher runs, whose k-points may differ, another magnetic order lies only 1.8 meV per Fe above the one that is given, and has a gap in r²SCAN+U+rVV10 that is about 0.3 eV narrower.", "Occupations of the d shells' natural orbitals, out of 1 for each spin, with U = 2.5 eV on Fe: Fe, majority 1.00, 0.99 × 3, 0.72 and minority 0.36, 0.26, 0.17 × 2, 0.13.", "The electrons with a U may settle in several states, and this is the lowest that a search found in this cell.", "The band gap is indirect, from the zone-boundary point k = (0, 0, 0.5) to the zone-boundary point k = (0.5, 0.5, 0). The least direct gap lies at the zone-boundary point k = (0, 1, 0). Here k is in the reciprocal axes of the conventional cell."]}, "run_times": {"relaxation_and_ground_state": ["The learned potential PET-OMat, first guess at the structure, which DFT may not use (36 atoms): 12 s on 4 vCPUs (AMD EPYC).", "r²SCAN+U+rVV10 single point, 32 runs: from 8 s (36 atoms, 24 k-points, spin-polarised, light settings) to 51 s (72 atoms, 24 k-points, spin-polarised, light settings) on 16 vCPUs (AMD EPYC), summing to 12 min.", "r²SCAN+U+rVV10 search for the lowest filling of the orbitals (36 atoms, 9 k-points, spin-polarised, light settings): 45 s on 16 vCPUs (AMD EPYC).", "r²SCAN+U+rVV10 search for the lowest filling of the orbitals (36 atoms, 9 k-points, spin-polarised, light settings): 40 s on 4 vCPUs (AMD EPYC).", "r²SCAN+U+rVV10 relaxation, 7 runs (spin-polarised): from 17 s (36 atoms, 24 k-points, 2 steps) to 81 s (72 atoms, 12 k-points, 10 steps) on 16 vCPUs (AMD EPYC), summing to 4.6 min.", "r²SCAN+U+rVV10 single point with band energies, 2 runs (36 atoms, 98 k-points, spin-polarised): 63 s (bands at 28 k-points) and 69 s (bands at 43 k-points) on 16 vCPUs (AMD EPYC).", "Together these used 5.3 vCPU-hours."]}}